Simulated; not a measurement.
{"formula": "FrGdW2O8", "space_group": "C2/c", "property": "relaxed structure and formation energy", "method": {"name": "r²SCAN+U (U = 3 eV on W)", "program": "dft", "known_error": "On oxides and halides with a U in our tests, it missed measured formation enthalpies by 0.03 eV per atom and volumes by 1% on average."}, "notes": ["DFT took every step of the relaxation. No distortion of lower symmetry was looked for, except any that an order of spins or orbitals brings, so the crystal may be unstable against one.", "The values with spin–orbit coupling rest on a further run, with no atom moved and the spins started along c. All the others leave it out.", "The hull is built from a list of measured and predicted phases of these elements, in the same method. Most of those were relaxed by a learned potential and then loosely by DFT, which in a few left the potential's cell as it was.", "The energies of the metals with a U, and of O₂, F₂ and Cl₂, each have a shift that is fitted to measured formation enthalpies.", "A label such as O1 counts that element's sites, in the structure's order.", "Nearly all the compounds of Fr from which the hull is built are copies of like elements' compounds, so a missing competing phase is likelier than usual.", "Francium has no stable isotope, so this crystal is radioactive.", "The formation energy isn't corrected for spin–orbit coupling.", "In our tests on oxides, the gap in r²SCAN with a U missed measured ones by 0.5 eV on average, and was about as often too wide as too narrow.", "With spin–orbit coupling a gap in r²SCAN+U is usually too narrow, so it needn't be nearer the real one than the gap without.", "r²SCAN+U can choose the wrong magnetic order, or give one to a crystal that really has none."], "caution": "Some of these results are doubtful; see the notes after them.", "values": {"formation_energy_eV_per_atom": -2.645, "energy_above_hull_meV_per_atom": 9, "band_gap_eV": 3.99, "gap_is_direct": true, "least_direct_gap_eV": 3.99, "density_g_per_cm3": 8.55, "volume_Å3_per_atom": 14.18, "magnetic_order": "antiferromagnetic", "kind_of_order_is_decided_in_this_method": false, "net_moment_μB_per_formula_unit": 0.0, "band_gap_with_spin_orbit_eV": 3.88, "dimensions_of_bonding": 3, "is_polar": false, "nearest_neighbours_Å": {"W–O": 1.78, "Gd–O": 2.35, "Fr–O": 2.99}, "neighbours": {"Fr": "12 O at 2.99 to 3.42 Å [2 more O at 3.94 Å]", "Gd": "8 O (6 at 2.35 to 2.43 and 2 at 2.80 Å)", "W": "6 O at 1.78 to 2.30 Å [WO₆ octahedron, uneven bonds, angles 74 to 104°]", "O1": "2 W at 1.99 and 2.08 Å (106° apart), 1 Gd at 2.36 Å and 1 Fr at 3.15 Å", "O2": "1 W at 1.80 Å, 1 Gd at 2.35 Å and 2 Fr at 3.04 and 3.42 Å", "O3": "2 W at 1.78 and 2.30 Å (139° apart) and 2 Fr at 2.99 Å", "O4": "1 W at 1.83 Å, 2 Gd at 2.43 and 2.80 Å and 1 Fr at 3.13 Å"}, "shortest_distances_of_other_pairs_Å": {"W–W": 3.26, "Gd–W": 3.64, "Fr–W": 3.82, "Fr–Gd": 3.84}, "lowest_mixture_of_other_formulas": [{"formula": "Fr6W11O36", "space_group": "R-3c", "share_of_atoms": 0.552, "formation_energy_eV_per_atom": -2.301, "structure_is_by_analogy": true}, {"formula": "Gd2WO6", "space_group": "P2/c", "share_of_atoms": 0.375, "formation_energy_eV_per_atom": -3.247, "structure_is_by_analogy": true}, {"formula": "Fr2WO4", "space_group": "Pnma", "share_of_atoms": 0.073, "formation_energy_eV_per_atom": -2.27, "structure_is_by_analogy": true}], "energy_above_that_mixture_meV_per_atom": 9}, "structure": {"cell": {"a": 10.837, "b": 10.749, "c": 7.643, "beta": 130.15}, "sites": [["Fr", "4e", 0, 0.196, 0.25], ["Gd", "4e", 0, 0.7737, 0.25], ["W", "8f", 0.1911, 0.4962, 0.7245], ["O", "8f", 0.022, 0.3943, 0.9682], ["O", "8f", 0.1382, 0.0789, 0.7066], ["O", "8f", 0.1832, 0.4357, 0.4293], ["O", "8f", 0.2261, 0.1548, 0.1334]], "relaxed_in": "r²SCAN+U (U = 3 eV on W)", "before_relaxation": {"source": "a guess, made by putting other elements into another crystal's structure, with its cell estimated from like compounds, by learned potentials and a fit to DFT's volumes", "space_group": "C2/c", "cell": {"a": 11.072, "b": 10.829, "c": 7.599, "beta": 130.4}, "sites": [["Fr", "4e", 0, 0.193, 0.25], ["Gd", "4e", 0, 0.7758, 0.25], ["W", "8f", 0.1913, 0.4986, 0.7232], ["O", "8f", 0.019, 0.3944, 0.9615], ["O", "8f", 0.1411, 0.0854, 0.7045], ["O", "8f", 0.184, 0.4326, 0.4333], ["O", "8f", 0.2183, 0.1493, 0.1242]]}}, "notes_on_the_results": {"notes": ["The lowest orders that were compared lie within 1 meV per magnetic atom of each other, so in this method the crystal would order only below about 10 K, if at all, unless other pairs of spins couple more strongly.", "Through its 8 O, Gd shares edges with 2 Gd and 2 W, and corners with 6 W. Through its 6 O, W shares edges with 1 Gd and 1 W, and corners with 3 Gd and 2 W (W–O–W 139°). That count leaves out Fr.", "The formation energy is relative to bcc Fr (a calculated form, as the solid has never been made), ferromagnetic hcp Gd, W's fitted energy and O₂'s fitted energy.", "Another structure of this formula, one built by analogy with a form of CsTmW₂O₈, in space group P-3m1, lies 17 meV per atom above the crystal.", "The relaxed crystal is itself among the listed phases, one built by analogy with a form of CsGdW₂O₈.", "The magnetic order is undecided, since the lowest states are too close to rank with confidence.", "Occupations of the d shells' natural orbitals, out of 1 for each spin, with U = 3 eV on W: W, 0.39, 0.38, 0.35 × 2, 0.34 in both spins.", "The band gap is direct, at Γ. The conduction bands are as low at a point near k = (0, 0.4, 0), to within 0.01 eV. Here k is in the reciprocal axes of the conventional cell."]}, "run_times": {"relaxation_and_ground_state": ["r²SCAN+U single point, 3 runs (24 atoms, 3×3×3 k-mesh, spin-polarised): from 49 s (light settings) to 1.9 min on 4 vCPUs (Intel Xeon), summing to 4.0 min.", "r²SCAN+U single point, 12 runs (spin-polarised): from 14 s (24 atoms, 32 k-points, light settings) to 2.3 min (24 atoms, 5×5×5 k-mesh) on 16 vCPUs, summing to 12 min.", "r²SCAN+U relaxation (24 atoms, 3×3×3 k-mesh, spin-polarised, 11 steps): 2.6 min on 16 vCPUs (Intel Xeon).", "r²SCAN+U single point with band energies, 3 runs (24 atoms, spin-polarised): from 57 s (3×3×3 k-mesh, bands at 12 k-points) to 3.2 min (5×5×5 k-mesh, bands at 74 k-points) on 16 vCPUs (Intel Xeon), summing to 6.7 min.", "r²SCAN+U+SOC single point with band energies, 2 runs (24 atoms, 3×3×3 k-mesh): 8.8 min (bands at 12 k-points) and 76 min (with a search for the band edges over many further k-points) on 16 vCPUs (Intel Xeon).", "Together these used 29 vCPU-hours."]}}